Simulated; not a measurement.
{"formula": "BaCa4Se5", "space_group": "C2/m", "property": "Bader charges", "method": {"name": "r²SCAN+rVV10, with Bader's analysis of the density", "program": "our DFT code", "known_error": "In our tests on over 100 crystals, our DFT code's and VASP's mean charges of an element differed by 0.01 e in the median, and by about 0.3 e at most, in perchlorates, where our DFT code's match a calculation with all the electrons."}, "notes": ["A Bader charge is not an oxidation state: in a salt it's usually smaller, and in an alloy it also counts how the atoms share the space.", "Our own script averages the atoms' charges, and gives any maximum of the density on a bond between two like atoms of a non-metal or metalloid to those atoms.", "The remaining notes are on the crystal's structure and ground state.", "The gap in r²SCAN+rVV10 is typically 20 to 30% too narrow, by our tests."], "values": {"mean_charges_e": {"Ba": 1.4, "Ca": 1.51, "Se": -1.49}, "mean_basin_volumes_Å3": {"Ba": 26.0, "Ca": 14.2, "Se": 39.0}}, "structure": {"cell": {"a": 14.204, "b": 4.271, "c": 10.528, "beta": 119.5}, "sites": [["Ba", "2a", 0, 0, 0], ["Ca", "4i", 0.2003, 0, 0.7922], ["Ca", "4i", 0.4026, 0, 0.5984], ["Se", "2c", 0, 0, 0.5], ["Se", "4i", 0.2058, 0, 0.3143], ["Se", "4i", 0.3904, 0, 0.1106]], "relaxed_in": "r²SCAN+rVV10", "starting_structure": "a calculated one from the Alexandria database"}, "ground_state": {"method": "r²SCAN+rVV10", "program": "our DFT code", "energy_above_hull_meV_per_atom": 38, "magnetic_order": "none"}, "run_times": {"this_property": ["Our DFT code, r²SCAN+rVV10 single point with Bader charges (10 atoms, 144 k-points): 9 s on 16 vCPUs (AMD EPYC)."]}}